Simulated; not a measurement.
{"formula": "Mg3Rh5Si2", "space_group": "P4/mbm", "property": "electric field gradients and quadrupole couplings", "method": {"name": "r²SCAN", "program": "dft", "known_error": "In our tests on 74 crystals, 83 quadrupole couplings of various elements lay typically 10% from the measured ones, and within 25% four times in five, though small ones can be far off."}, "notes": ["The gradients are for atoms at rest. Vzz is the tensor's principal value of largest size. A coupling is the size of eQVzz/h, for the isotope's tabulated quadrupole moment Q (Stone, IAEA, INDC(NDS)-0833, 2021). A site's number counts its element's sites in the structure's order."], "caution": "Some of these results are doubtful; see the notes after them.", "values": {"sites": {"Mg1": {"Vzz_1e21_V_per_m2": -0.33, "asymmetry": 0.0, "Vzz_axis": "along c", "isotope": "25Mg", "quadrupole_coupling_size_MHz": 1.57, "highest_NQR_line_MHz": 0.47}, "Mg2": {"Vzz_1e21_V_per_m2": -0.6, "asymmetry": 0.52, "Vzz_axis": "at right angles to c (towards a neighbouring Si)", "isotope": "25Mg", "quadrupole_coupling_size_MHz": 2.89, "highest_NQR_line_MHz": 0.828}, "Rh1": {"Vzz_1e21_V_per_m2": 6.08, "asymmetry": 0.44}, "Rh2": {"Vzz_1e21_V_per_m2": 5.19, "asymmetry": 0.93}, "Si": {"Vzz_1e21_V_per_m2": -1.51, "asymmetry": 0.99}}}, "structure": {"cell": {"a": 9.646, "c": 3.192}, "sites": [["Mg", "2a", 0, 0, 0], ["Mg", "4g", 0.1717, 0.6717, 0], ["Rh", "2c", 0, 0.5, 0.5], ["Rh", "8j", 0.0719, 0.2081, 0.5], ["Si", "4g", 0.37, 0.87, 0]], "relaxed_in": "r²SCAN", "starting_structure": "a calculated one from the Alexandria database"}, "ground_state": {"method": "r²SCAN", "program": "dft", "energy_above_hull_meV_per_atom": 54, "magnetic_order": "none"}, "notes_on_the_results": {"notes": ["At Rh1, Rh2 and Si, a coarser mesh of k-points may change the gradient by up to a quarter, or by 0.04 × 10²¹ V/m² where it is small.", "Where the asymmetry is near 1, Vzz's sign and axis say little."]}, "run_times": {"this_property": ["r²SCAN single point with electric field gradients, 2 runs (20 atoms): 17 s (288 k-points) and 28 s (640 k-points) on 16 vCPUs (Intel Xeon)."]}}